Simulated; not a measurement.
{"formula": "Ti2RhCu", "space_group": "I4/mmm", "property": "magnetic ground state among collinear orders", "method": {"name": "r²SCAN", "program": "dft", "known_error": "On metals with no moment on V to Ni or in an f shell in our tests, it told rightly whether a magnet has a net moment or is an antiferromagnet in 4 of 7, gave moments to 7 of 18 that have no magnetic order, and made weak magnets' moments several times too large. Its competing phases and elements may have used any of our builds. Put on one zero, their energies agreed within 0.13 meV per atom in nine of ten, but about one magnetic run in fifty ended in another state."}, "notes": ["The moments are spins alone, and a site's is that within a sphere whose radius is about 0.4 of its atom's shortest bond."], "caution": "Some of these results are doubtful; see the notes after them.", "structure": {"cell": {"a": 6.239, "c": 5.971}, "sites": [["Ti", "8h", 0.2445, 0.2445, 0], ["Rh", "4d", 0, 0.5, 0.25], ["Cu", "4e", 0, 0, 0.2753]], "relaxed_in": "r²SCAN", "starting_structure": "a calculated one from the Alexandria database"}, "values": {"magnetic_order": "ferromagnetic", "kind_of_order_is_decided_in_this_method": false, "net_moment_μB_per_formula_unit": 0.34, "magnetisation_T": 0.068, "site_moments_μB": {"Ti": 0.13, "Rh": -0.05}, "spin_polarisation_at_fermi_level_percent": -11, "list_of_orders": [{"order": "parallel spins", "energy_meV_per_magnetic_atom": -0.9}, {"order": "no moments", "energy_meV_per_magnetic_atom": 0}]}, "ground_state": {"method": "r²SCAN", "program": "dft", "energy_above_hull_meV_per_atom": 72}, "notes_on_the_results": {"notes": ["By their coarse meshes of k-points, the list's energies can be several meV off.", "The polarisation is averaged over about 0.1 eV, and is negative since it favours the minority spin.", "The magnetic order is undecided, since the lowest states are too close to rank with confidence. One of them has no moments, and the values are for another. DFT often gives a metal weak moments that the real one lacks, so this one's may not be real.", "This is the lowest state found from seven collinear starts. The list's distances and energies, per Ti, are from rougher runs with fewer k-points, on the structure relaxed from parallel spins. With the full k-points, and relaxed only where that promised a gain, the best other state lies 1.7 meV per Ti higher."]}}